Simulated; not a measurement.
{"film": "amorphous silicon oxycarbide with 9% C and no H", "gas": "HF", "method": "Plane-wave PAW DFT in VASP 6.6.1, at Γ, in fixed periodic cells with one neutral molecule or atom of the gas. The learned potential PET-MAD-S 1.6, with D3, proposed the sites and paths, and chose the optimiser's steps. Any structure here was then relaxed on r²SCAN+rVV10's own forces, with a cutoff of 400 eV and VASP's standard PAW datasets for most non-metals. Those settings also gave the vibrations, and leave multiple bonds such as N₂'s about 1% too long. Energies are single points at those structures, with more accurate datasets and a cutoff of 600 eV, in r²SCAN+rVV10, rev-vdW-DF2, PBE0-D3(BJ) and r²SCAN. The last lacks long-range dispersion, and any of them may prefer another site or path than the first's. Spin is assumed to be absent. Energies have no zero-point or thermal term, unless they say so.", "cells": "The film is modelled by 5 periodic cells, with no surface, which were chosen from 12 for a low energy and a wide gap. Each was built from chosen groups, with no dangling bond, by Wooten, Winer and Weaire's bond switching on our own rough springs, at a chosen 2.3 g/cm³, so its chemistry is assumed, and a deposited film has more defects. The learned potential PET-MAD-S 1.6 then relaxed each, with or without a brief anneal, and kept whichever of 50 or more local disturbances lowered it, and r²SCAN+rVV10 relaxed it to zero stress. This case tried 5 of them, with their atoms relaxed again in VASP.", "check_against_measurements": "This case has no verdict of its own. r²SCAN+rVV10's medians, with zero-point energy, were compared with measurements by marks that were set beforehand. For He, Ne, H₂, O₂, Ar and N₂ in plain, melt-quenched amorphous SiO₂ they're 0.07 eV from silica glass's heats of solution on average, and five bind too strongly. That passes the mark of 0.1 eV, but is 64% of their mean size, so it shows little more than that they're small. SiO₂ of ordinary density that was built by bond switching does the same.", "known_errors": "These are in r²SCAN+rVV10, with percentages of the values' mean size. A case's cells scatter by 0.12 eV (33%) on average, as a standard deviation, so a median of five is itself rough. In cells of 22 films, nearly all of light elements, eight k-points, relaxing at the final settings, or single points in a second code (our DFT code) each moved the value by at most 0.006 eV (under 2%) on average, as did eight copies of the cell with one molecule, in the learned potential. A harder search from another seed found a site more than 0.05 eV lower in 1 of 30 cells, by 0.38 eV (57% of that one).", "film_alone": {"atoms_in_a_cell": {"Si": 42, "C": 10, "O": 64}, "density_g_per_cm3": 2.39, "median_gap_at_Γ_eV": {"r²SCAN+rVV10": 5.06, "rev-vdW-DF2": 4.44, "PBE0-D3(BJ)": 6.71, "r²SCAN": 5.12}}, "definitions": "A cell's energy of solution is that of moving one molecule or atom from the vacuum to the lowest site found in that cell, and is negative where it binds. The gas has to stay whole, with no new covalent bond, though it may bind to a metal's ion, and H₂O, NH₃, HF and H₂ to any cation. The potential relaxed it from dozens of starts in each cell, and r²SCAN+rVV10 from the lowest few of those. A real film also has rare sites that cells so small lack, which could hold the first of a gas more tightly. The gas's vibrations are harmonic, with the film held. One whose force constant is negative or under 0.05 eV/Å² is listed as soft, and is raised to that wherever it's used. The film's strain energy is that of its atoms as they stand, with the gas taken away, minus the relaxed film's. Two of the film's atoms count as bonded up to 0.33 Å beyond their covalent radii's sum, but not a metal to a metal, Si or Ge, nor two cations that only share an edge. A bond is listed as broken or made only if their distance also changes by more than 0.5 Å.", "cells_with_a_value": 5, "doubts": ["Some of these results are doubtful; see the notes after them."], "free_gas_in_r²SCAN+rVV10": {"bonds_Å": [0.929], "wavenumbers_per_cm": [4100]}, "median_energy_of_solution_eV": {"r²SCAN+rVV10": -0.56, "rev-vdW-DF2": -0.49, "PBE0-D3(BJ)": -0.44, "r²SCAN": -0.41}, "methods_with_dispersion_agree": {"on_the_sign": true, "spread_eV": 0.12, "as_a_percent_of_r²SCAN+rVV10's": 21}, "r²SCAN+rVV10's_median_with_the_gas's_zero-point_energy_eV": -0.49, "by_cell": {"cell 1": {"energy_above_the_free_gas_eV": {"r²SCAN+rVV10": -0.55, "rev-vdW-DF2": -0.47, "PBE0-D3(BJ)": -0.44, "r²SCAN": -0.39}, "r²SCAN+rVV10": {"zero-point_energy_above_the_free_gas's_eV": 0.07, "gas's_wavenumbers_per_cm": [80, 110, 170, 570, 720, 3630], "gas's_bonds_Å": [0.949], "nearest_contacts_Å": "H···O 1.71, H···Si 2.81, H···O 2.85, F···O 2.93, F···O 2.98, F···O 3.03", "gas's_Bader_charge": -0.03, "from_its_centre_to_the_untouched_film's_nearest_atom_Å": 2.59, "film's_largest_move_Å": "O 0.07", "film's_strain_energy_eV": 0.05, "film's_bonds_changed": "none", "gas's_atoms_from_its_centre_Å": "F 0.04 0.02 -0.01; H -0.79 -0.41 0.16", "film's_atoms_within_4_Å_of_that_centre": "O -2.01 -1.36 0.90; O -1.00 2.75 0.16; O 1.49 -0.02 2.60; O 2.23 -1.86 0.92; O 0.00 -2.15 2.27; Si 1.49 -1.60 2.30; O 0.94 2.44 1.97; Si 0.45 3.20 0.67; O -0.92 0.97 3.05; O 3.17 1.07 0.23; Si 0.68 1.29 3.02; O 0.71 -2.81 -1.79; O 1.54 3.01 -0.50; Si -1.57 -1.95 2.37; O 2.90 -1.49 -1.76; Si 3.31 -2.02 -0.26"}}, "cell 2": {"energy_above_the_free_gas_eV": {"r²SCAN+rVV10": -0.56, "rev-vdW-DF2": -0.49, "PBE0-D3(BJ)": -0.46, "r²SCAN": -0.41}, "r²SCAN+rVV10": {"zero-point_energy_above_the_free_gas's_eV": 0.07, "gas's_wavenumbers_per_cm": [80, 120, 200, 620, 770, 3520], "gas's_bonds_Å": [0.954], "nearest_contacts_Å": "H···O 1.68, H···Si 2.76, H···O 2.79, H···O 2.84, F···Si 2.86, H···Si 2.86", "gas's_Bader_charge": -0.04, "from_its_centre_to_the_untouched_film's_nearest_atom_Å": 2.59, "film's_largest_move_Å": "O 0.06", "film's_strain_energy_eV": 0.06, "film's_bonds_changed": "none", "gas's_atoms_from_its_centre_Å": "F -0.03 0.04 0.02; H 0.49 -0.69 -0.32", "film's_atoms_within_4_Å_of_that_centre": "O 1.23 -1.96 -1.14; O 2.44 1.28 -0.66; Si 1.36 2.49 -0.46; O 0.92 2.53 1.11; O -2.57 1.46 -0.57; C 0.06 2.44 -1.94; O 1.59 -0.01 -2.86; O -2.22 -2.55 -0.62; Si 0.10 2.37 2.51; O 0.44 0.98 3.28; Si -1.88 2.25 -1.83; Si 1.51 -1.61 -2.72; Si 1.27 -3.44 -0.43; O -1.49 2.63 2.21; Si 1.00 1.44 -3.33; O 1.64 -3.21 1.13"}}, "cell 3": {"energy_above_the_free_gas_eV": {"r²SCAN+rVV10": -0.61, "rev-vdW-DF2": -0.53, "PBE0-D3(BJ)": -0.52, "r²SCAN": -0.47}, "r²SCAN+rVV10": {"zero-point_energy_above_the_free_gas's_eV": 0.08, "gas's_wavenumbers_per_cm": [100, 120, 220, 740, 930, 3280], "gas's_bonds_Å": [0.965], "nearest_contacts_Å": "H···O 1.59, H···O 2.53, F···Si 2.66, H···Si 2.69, F···O 2.80, F···O 2.85", "gas's_Bader_charge": -0.04, "from_its_centre_to_the_untouched_film's_nearest_atom_Å": 2.51, "film's_largest_move_Å": "Si 0.07", "film's_strain_energy_eV": 0.1, "film's_bonds_changed": "none", "gas's_atoms_from_its_centre_Å": "F 0.04 -0.03 0.00; H -0.75 0.51 -0.07", "film's_atoms_within_4_Å_of_that_centre": "O -2.06 1.28 -0.55; Si -0.14 -1.15 -2.40; O -0.84 0.31 -2.59; O -0.85 -2.28 -1.40; O 1.45 -1.08 -2.24; O 2.32 1.26 -1.93; Si -2.21 1.09 -2.26; O 0.30 3.26 -1.11; O 2.17 -1.74 2.52; Si 2.61 -0.09 -2.71; O 3.66 -0.81 0.39; O -2.91 -1.23 -2.19; Si -2.54 2.87 -0.66; O 2.73 2.87 -0.09; Si 1.36 3.76 0.02"}}, "cell 4": {"energy_above_the_free_gas_eV": {"r²SCAN+rVV10": -0.53, "rev-vdW-DF2": -0.44, "PBE0-D3(BJ)": -0.43, "r²SCAN": -0.38}, "r²SCAN+rVV10": {"zero-point_energy_above_the_free_gas's_eV": 0.08, "gas's_wavenumbers_per_cm": [60, 110, 190, 630, 760, 3580], "gas's_bonds_Å": [0.951], "nearest_contacts_Å": "H···O 1.69, H···O 2.46, H···Si 2.81, F···O 2.91, H···Si 3.06, F···O 3.07", "gas's_Bader_charge": -0.04, "from_its_centre_to_the_untouched_film's_nearest_atom_Å": 2.61, "film's_largest_move_Å": "O 0.05", "film's_strain_energy_eV": 0.06, "film's_bonds_changed": "none", "gas's_atoms_from_its_centre_Å": "F -0.02 0.02 -0.04; H 0.29 -0.43 0.74", "film's_atoms_within_4_Å_of_that_centre": "O 1.03 -1.30 1.99; O -1.70 -1.75 1.31; O -1.88 0.55 -2.22; O 0.87 0.62 -2.92; O -2.50 1.85 0.14; O 0.97 -2.02 -2.20; Si -2.96 0.80 -1.03; O 2.80 -0.23 -1.61; Si 1.77 -0.70 -2.73; Si -2.70 -2.05 0.05; O -3.34 -0.62 -0.32; O 2.85 -2.05 0.14; Si 2.07 -2.48 1.45; O -2.01 -2.64 -1.28; Si -2.32 -1.50 2.79; Si 0.62 -1.50 3.59"}}, "cell 5": {"energy_above_the_free_gas_eV": {"r²SCAN+rVV10": -0.59, "rev-vdW-DF2": -0.52, "PBE0-D3(BJ)": -0.43, "r²SCAN": -0.42}, "r²SCAN+rVV10": {"zero-point_energy_above_the_free_gas's_eV": 0.08, "gas's_wavenumbers_per_cm": [110, 170, 220, 680, 810, 3430], "gas's_bonds_Å": [0.959], "nearest_contacts_Å": "H···O 1.69, H···O 2.56, F···Si 2.61, H···O 2.61, H···O 2.63, H···Si 2.65", "gas's_Bader_charge": -0.03, "from_its_centre_to_the_untouched_film's_nearest_atom_Å": 2.62, "film's_largest_move_Å": "O 0.30", "film's_strain_energy_eV": 0.11, "film's_bonds_changed": "none", "gas's_atoms_from_its_centre_Å": "F 0.02 0.04 0.00; H -0.37 -0.83 -0.06", "film's_atoms_within_4_Å_of_that_centre": "O -0.84 -2.41 -0.45; Si 2.27 -0.45 1.22; O -0.86 -0.58 2.49; O 1.44 -1.84 1.44; O 0.67 2.61 0.99; O 1.65 -2.10 -1.17; O 1.13 1.92 -2.00; C 3.04 0.12 -0.52; O 0.28 -0.29 -3.07; Si -0.08 0.71 3.16; C 1.83 0.82 2.56; Si 0.36 -2.99 -1.43; Si 2.64 1.81 -1.30; Si 2.20 2.39 1.52; Si 2.88 -1.27 -1.81; Si 0.65 1.26 -3.41; Si -2.36 -1.19 2.65; O -2.48 -2.45 1.61; Si -0.46 3.34 1.89; Si -1.97 -3.33 0.35; C -1.32 2.14 2.98; O -3.20 2.11 0.83"}}}, "notes_on_the_results": {"doubts": ["The gas broke up or bonded to the film in 54 of the learned potential's 776 relaxations to a site. Those runs are left out. Many starts force it into tight places, so that share isn't a likelihood. Such a reaction could hold it more tightly, or carry it through in another form."]}, "run_times": ["r²SCAN+rVV10 relaxation and vibrations of the free gas, in VASP (2 atoms): 341 s on 16 vCPUs (Intel Xeon).", "single points in r²SCAN+rVV10, then rev-vdW-DF2, then r²SCAN, then PBE0-D3(BJ), in VASP, 16 runs (2 to 118 atoms): 238 to 1,899 s each on 16 vCPUs (AMD EPYC, Intel Xeon).", "r²SCAN+rVV10 relaxation of the film alone, in VASP, 6 runs (116 atoms): 166 to 425 s each on 16 vCPUs (AMD EPYC, Intel Xeon).", "the search for sites and paths with the learned potential PET-MAD-S 1.6, 5 runs (118 atoms): 2,710 to 10,550 s each on 16 vCPUs (AMD EPYC).", "r²SCAN+rVV10 relaxation of the gas at a site, in VASP, 20 runs (118 atoms): 164 to 496 s each on 16 vCPUs (AMD EPYC, Intel Xeon).", "r²SCAN+rVV10 search for the saddle at a top, in VASP, 37 runs (118 atoms): 291 to 4,028 s each on 16 vCPUs (AMD EPYC, Intel Xeon).", "r²SCAN+rVV10 relaxations from both sides of the highest top, in VASP, 5 runs (118 atoms): 1,021 to 1,771 s each on 16 vCPUs (AMD EPYC, Intel Xeon).", "single points in r²SCAN+rVV10, in VASP, 10 runs (116 atoms): 229 to 505 s each on 16 vCPUs (AMD EPYC, Intel Xeon).", "r²SCAN+rVV10 vibrations of the gas in the held film, in VASP, 10 runs (118 atoms): 630 to 1,331 s each on 16 vCPUs (AMD EPYC, Intel Xeon)."]}